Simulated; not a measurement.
{"formula": "ScAlB4", "space_group": "Cmmm", "property": "Bader charges", "method": {"name": "r²SCAN, with Bader's analysis of the density", "program": "our DFT code", "known_error": "In our tests on over 100 crystals, our DFT code's and VASP's mean charges of an element differed by 0.01 e in the median, and by about 0.3 e at most, in perchlorates, where our DFT code's match a calculation with all the electrons."}, "notes": ["Sites are numbered by element in the order of the structure's list, and are given only where an element's atoms differ by 0.05 e or more.", "A Bader charge is not an oxidation state: in a salt it's usually smaller, and in an alloy it also counts how the atoms share the space.", "Our own script averages the atoms' charges, and gives any maximum of the density on a bond between two like atoms of a non-metal or metalloid to those atoms.", "Electrons between the atoms, as in an electride, count as an atom's unless the density has a maximum there."], "values": {"mean_charges_e": {"Sc": 1.64, "Al": 2.28, "B": -0.98}, "charges_of_unlike_sites_e": {"B1": -1.04, "B2": -1.2, "B3": -0.84}, "mean_basin_volumes_Å3": {"Sc": 9.7, "Al": 4.2, "B": 10.5}}, "structure": {"cell": {"a": 7.198, "b": 9.147, "c": 3.405}, "sites": [["Sc", "4i", 0, 0.2003, 0], ["Al", "4g", 0.3187, 0, 0], ["B", "4h", 0.1195, 0, 0.5], ["B", "4j", 0, 0.4053, 0.5], ["B", "8q", 0.224, 0.3395, 0.5]], "relaxed_in": "r²SCAN", "starting_structure": "a calculated one, made by putting other elements into a structure from the Materials Project or the Crystallography Open Database and relaxing it with the learned potential PET-OMat"}, "ground_state": {"method": "r²SCAN", "program": "our DFT code", "energy_above_hull_meV_per_atom": 5, "magnetic_order": "none"}, "run_times": {"this_property": ["Our DFT code, r²SCAN single point with Bader charges (12 atoms, 784 k-points): 24 s on 4 vCPUs (AMD EPYC)."]}}